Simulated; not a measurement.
{"subject": "Segregation of Ru in place of Ni to the Σ5 (210)[001] symmetric tilt boundary of NiSi2 (fluorite)", "series": ["Guests in place of Ni at the Σ5 (210)[001] symmetric tilt boundary of NiSi2 (fluorite), in which the guest changes", "Ru in place of Ni at the grain boundaries of NiSi2 (fluorite), in which the boundary changes"], "method": "Plane-wave PAW r²SCAN, at a cutoff of 480 eV, with no spin–orbit coupling, zero-point energy or entropy. The periodic cell has 252 sites and one guest for every 1.30 nm² of the boundary, 10.8 Å from its images. Its size is fixed, and its second boundary, whose atoms are held, is 12.9 Å away. The learned potential PET-MAD proposed forms at the boundary from 66 starts. r²SCAN relaxed 7 of those forms, mostly the likeliest to be lowest. The perfect crystal, in a cell of 96 sites, was searched likewise. Throughout, the perfect crystal included, the guest replaces one Ni atom. It may prefer another sort of site, which isn't compared here. A guest beside a vacancy wasn't tried, and a large one may lie lower there. Relaxations ran to 0.015 eV/Å, looser than the program's default, on 3 k-points with a Gaussian smearing of 0.25 eV. Each energy is a single point on 19 k-points, at a smearing of 0.15 eV, with a search for lower electronic states, extrapolated to no smearing. In those the program solves a few k-points and interpolates to the rest, which isn't its default, and the search's trials take a coarser mesh. The other cells' meshes are about as dense. The other methods are such single points on r²SCAN's lowest structures, scaled to their own volume of NiSi2: PBEsol (360 eV, lengths × 1.0007) and RPBE (360 eV, lengths × 1.0174). Neighbours are an element's atoms up to 1.25 times as far as its nearest. A segregation energy is a form's energy less that of the guest's lowest form in the perfect crystal, so a negative one means that the boundary binds it. Whether the guest would dissolve or precipitate isn't tested.", "known_errors": "In our tests on 6 cases in conducting compounds, twice the area moved the lowest segregation energy by 0.03 eV on average (3% of the mean size, and at most 0.05 eV), and the change in the work of separation by 0.02 eV on average (2% of the mean size, and at most 0.03 eV). Harder searches on other potentials found a form over 0.05 eV lower, in the bulk or at the boundary, in 1 of 20 random cases, and on the faces in 1 of 20. The wider cells were of NiAl, RuAl and TiN, the searches were in those, ZrN and TaN, and neither had a silicide or an antisite. ", "lab_check": "Too few measurements could be compared to pass or fail our segregation energies in conducting compounds. Against the only one, a loosely measured free energy in NiAl, r²SCAN bound the guest too strongly, by 438% of the measured size.", "clean_boundary": {"method": "r²SCAN", "crystal": "fluorite", "sigma": 5, "disorientation_deg": 36.87, "energy_J_m2": 0.953, "excess_volume_A": 0.22, "roomiest_hole_radius_A": 2.45, "roomiest_hole_radius_in_the_bulk_A": 2.33, "repeat_in_coincidence_cells": 2, "found_by": "A search of 6,243 trials on interatomic potentials, ranked by the learned PET-MAD, varied the grains' slide, the boundary's number of atoms and its repeat, at the crystal's composition. r²SCAN relaxed the lowest candidates, and this is the lowest of those that ended soundly, or the simplest that ties with it. Another form lies within 3% of its energy."}, "in_the_perfect_crystal": [{"form": "in place of Ni", "r²SCAN": {"site_without_the_guest": {"neighbours": "8 Si at a mean 2.33 Å", "Voronoi_volume_A3": 11.0}, "guest_to_neighbours_A": {"Si": [2.4, 2.4, 2.4, 2.4, 2.4, 2.4, 2.4, 2.4]}, "guest_Voronoi_volume_A3": 12.0, "largest_move_of_the_host_A": 0.07, "guest_Bader_charge_e": -1.39}}], "at_the_boundary": [{"form": "in place of Ni, 0.4 Å from the plane (the roomiest site)", "such_places_per_nm2": 1.54, "r²SCAN": {"site_without_the_guest": {"neighbours": "9 Si at a mean 2.49 Å", "Voronoi_volume_A3": 12.9}, "guest_to_neighbours_A": {"Si": [2.38, 2.41, 2.47, 2.52, 2.55, 2.56, 2.6, 2.6, 2.62]}, "guest_Voronoi_volume_A3": 13.4, "largest_move_of_the_host_A": 0.2, "guest_Bader_charge_e": -0.94, "segregation_energy_eV": -0.33}}, {"form": "in place of Ni, on the plane", "such_places_per_nm2": 1.54, "r²SCAN": {"site_without_the_guest": {"neighbours": "8 Si at a mean 2.45 Å and 1 Ni at a mean 2.59 Å", "Voronoi_volume_A3": 12.6}, "guest_to_neighbours_A": {"Si": [2.39, 2.4, 2.45, 2.46, 2.49, 2.54, 2.58, 2.58], "Ni": [2.7]}, "guest_Voronoi_volume_A3": 13.3, "largest_move_of_the_host_A": 0.1, "guest_Bader_charge_e": -0.95, "segregation_energy_eV": -0.13}}, {"form": "in place of Ni, 3.0 Å from the plane", "such_places_per_nm2": 1.54, "r²SCAN": {"site_without_the_guest": {"neighbours": "8 Si at a mean 2.35 Å", "Voronoi_volume_A3": 11.4}, "guest_to_neighbours_A": {"Si": [2.38, 2.39, 2.39, 2.4, 2.41, 2.42, 2.43, 2.47]}, "guest_Voronoi_volume_A3": 12.2, "largest_move_of_the_host_A": 0.14, "guest_Bader_charge_e": -1.3, "segregation_energy_eV": 0.06}}, {"form": "in place of Ni, 1.9 Å from the plane", "such_places_per_nm2": 1.54, "r²SCAN": {"site_without_the_guest": {"neighbours": "8 Si at a mean 2.35 Å", "Voronoi_volume_A3": 11.2}, "guest_to_neighbours_A": {"Si": [2.37, 2.38, 2.38, 2.39, 2.4, 2.41, 2.45, 2.51]}, "guest_Voronoi_volume_A3": 12.1, "largest_move_of_the_host_A": 0.16, "guest_Bader_charge_e": -1.31, "segregation_energy_eV": 0.1}}, {"form": "in place of Ni, 2.6 Å from the plane", "such_places_per_nm2": 1.54, "r²SCAN": {"site_without_the_guest": {"neighbours": "8 Si at a mean 2.34 Å", "Voronoi_volume_A3": 11.1}, "guest_to_neighbours_A": {"Si": [2.37, 2.38, 2.39, 2.4, 2.41, 2.42, 2.42, 2.42]}, "guest_Voronoi_volume_A3": 12.1, "largest_move_of_the_host_A": 0.08, "guest_Bader_charge_e": -1.37, "segregation_energy_eV": 0.18}}, {"form": "in place of Ni, 2.6 Å from the plane", "such_places_per_nm2": 1.54, "r²SCAN": {"site_without_the_guest": {"neighbours": "7 Si at a mean 2.30 Å", "Voronoi_volume_A3": 11.6}, "guest_to_neighbours_A": {"Si": [2.35, 2.35, 2.35, 2.36, 2.38, 2.38, 2.39]}, "guest_Voronoi_volume_A3": 12.5, "largest_move_of_the_host_A": 0.09, "guest_Bader_charge_e": -1.3, "segregation_energy_eV": 0.35}}, {"form": "in place of Ni, 3.2 Å from the plane (the tightest site)", "such_places_per_nm2": 1.54, "r²SCAN": {"site_without_the_guest": {"neighbours": "7 Si at a mean 2.29 Å and 1 Ni at a mean 2.43 Å", "Voronoi_volume_A3": 10.7}, "guest_to_neighbours_A": {"Si": [2.31, 2.33, 2.35, 2.36, 2.37, 2.4, 2.44], "Ni": [2.55]}, "guest_Voronoi_volume_A3": 11.8, "largest_move_of_the_host_A": 0.18, "guest_Bader_charge_e": -1.41, "segregation_energy_eV": 0.75}}], "lowest_form": {"segregation_energy_eV": {"r²SCAN": -0.33, "PBEsol": -0.3, "RPBE": -0.24}, "agreement": "The methods agree on the sign. In r²SCAN, PBEsol and RPBE the boundary binds the guest. They span 0.09 eV, or 27% of the largest."}, "cohesion": {"method": "The cell is parted at the weakest cut that was found for the clean boundary (others may be as weak) by 13 Å of vacuum, with a dipole correction, and relaxed. The change in the work of separation is the guest's energy on the faces less that in its lowest form at the boundary (Rice and Wang's measure), so a positive one strengthens it and a negative one embrittles it. This is ideal brittle parting, with no plasticity, and it matters only as far as the guest gathers there. r²SCAN relaxed 4 of the potential's forms on the faces.", "lab_check": "Too few measurements could be compared to pass or fail our changes to cohesion in conducting compounds. r²SCAN had the right sign for 0 of 2 guests that mechanical tests find to strengthen NiAl's boundaries, or for 2 of 2 with the guest left where the cut finds it. No other compound was checked.", "with_the_guest_in_its_lowest_form_on_or_just_under_either_face": {"form": "in place of Ni, 1.5 Å beneath the outermost plane of a face that ends in Si, though open to the vacuum", "r²SCAN": {"site_without_the_guest": {"neighbours": "7 Si at a mean 2.35 Å"}, "guest_to_neighbours_A": {"Si": [2.38, 2.39, 2.4, 2.42, 2.48, 2.49, 2.54], "Ni": [3.22, 3.89, 3.9, 3.93, 3.94, 3.99, 4.01]}, "largest_move_of_the_host_A": 0.29, "guest_Bader_charge_e": -0.99, "change_in_work_function_eV": -0.04, "segregation_energy_eV": 0.43}, "change_in_work_of_separation_eV_per_guest": {"r²SCAN": 0.76, "PBEsol": 0.62, "RPBE": 0.55}, "at_this_coverage": {"r²SCAN": {"J_m2": 0.09, "percent_of_the_clean_work": 4.4}}, "agreement": "The methods agree on the sign. In r²SCAN, PBEsol and RPBE it raises the work of separation of the boundary. They span 0.21 eV, or 28% of the largest."}, "with_the_guest_left_where_that_cut_finds_it": {"form": "in place of Ni, 0.5 Å beneath the outermost plane of a face that ends in Si, though open to the vacuum", "r²SCAN": {"site_without_the_guest": {"neighbours": "6 Si at a mean 2.33 Å"}, "guest_to_neighbours_A": {"Si": [2.34, 2.35, 2.38, 2.4, 2.45, 2.54]}, "largest_move_of_the_host_A": 0.16, "guest_Bader_charge_e": -1.06, "change_in_work_function_eV": -0.03, "segregation_energy_eV": 0.63}, "change_in_work_of_separation_eV_per_guest": {"r²SCAN": 0.95, "PBEsol": 0.84, "RPBE": 0.74}, "at_this_coverage": {"r²SCAN": {"J_m2": 0.12, "percent_of_the_clean_work": 5.5}}, "agreement": "The methods agree on the sign. In r²SCAN, PBEsol and RPBE it raises the work of this parting, which isn't the easiest. They span 0.21 eV, or 22% of the largest."}}, "structure": {"about": "The lowest form at the boundary, relaxed in r²SCAN, in Å, from the guest outwards. The boundary is normal to z.", "cell": [[10.772, 0.0, 0.0], [5.386, 12.044, 0.0], [0.0, 0.0, 25.739]], "atoms": "Ru 0.00 0.00 0.00; Si -1.49 1.86 -0.08; Si 1.35 2.00 0.04; Si -1.33 -1.83 1.00; Si 1.06 -1.90 -1.28; Si 1.19 0.44 -2.21; Si 1.26 0.47 2.18; Si -1.42 0.48 2.13; Si -1.40 0.29 -2.17; Si 1.49 -1.89 1.04; Si -2.90 -2.19 -0.76; Ni 2.56 2.21 -1.89; Ni 2.76 2.18 1.79; Ni -2.77 2.14 -1.89; Ni -2.82 2.30 1.72; Ni -0.04 -3.73 1.66; Ni -0.13 1.09 3.96; Ni 2.52 -1.32 2.98; Ni 2.59 -1.37 -2.89; Ni -2.81 -1.32 2.76; Ni -0.10 0.99 -4.08; Ni -2.79 -1.43 -2.87; Ni 0.01 -3.90 -1.85; Si -1.15 4.04 1.03; Si 3.96 1.86 -0.12; Si -1.48 -4.14 -0.15; Ni 1.26 4.09 1.10; Si 1.43 -4.21 -0.09; Si 4.00 0.27 2.06; Si 1.41 4.14 -1.17; Ni 3.96 -1.88 1.11; Si 3.98 0.42 -2.24; Si -4.19 1.87 -0.14; Si -1.70 4.08 -1.30; Si 4.06 -1.88 -1.16; Si 1.26 2.92 3.36; Si -4.18 0.46 2.08; Si 1.23 2.85 -3.56; Si -4.17 0.31 -2.20; Si -1.44 2.80 -3.58; Si -1.49 2.90 3.49; Si -1.45 -3.11 3.39; Si 1.21 -3.11 3.48; Si 1.20 -0.68 4.65; Si -1.49 -0.68 4.58; Si -4.43 -1.82 1.04; Si 1.25 -0.77 -4.68; Si -1.42 -3.20 -3.47; Si -1.46 -0.81 -4.64; Si 1.26 -3.20 -3.58; Ni 5.26 -0.04 -0.18; Ni -0.12 4.63 -2.87; Ni -0.18 4.69 2.97; Si 3.67 4.21 1.07; Ni -0.17 -2.48 5.24; Si -4.13 -4.18 -0.13; Ni -0.09 -2.56 -5.36; Si 3.96 2.88 -3.52; Si 3.95 -3.10 3.35; Si 3.99 2.91 3.48; Si -1.48 -5.53 2.05; Si 1.31 -5.57 2.10; Si 3.93 -0.68 4.64; Si 1.23 1.74 5.76; Si 3.93 -0.75 -4.69; Si 3.92 -3.16 -3.57; Si -1.48 1.72 5.77; Si 1.26 1.65 -5.85; Si -4.13 -0.71 4.59; Si -4.13 -3.13 3.44; Si -4.12 -0.79 -4.63; Si -1.44 1.63 -5.87; Si -1.47 -5.70 -2.18; Si -4.17 -3.16 -3.49; Si 1.34 -5.75 -2.18; Ni -2.60 5.77 0.17; Ni 2.59 5.96 -0.15; Si 5.18 3.85 -0.76; Ni 5.31 1.05 3.92; Ni 5.29 1.00 -4.07; Ni 2.57 -4.94 3.95; Ni 2.60 3.54 5.25; Ni -5.38 -3.87 1.73; Ni -2.78 -4.97 3.89; Ni 2.59 3.50 -5.35; Ni 2.58 -0.04 6.43; Ni -2.87 3.55 5.27; Ni -2.78 3.46 -5.37; Ni 2.60 -5.02 -4.10; Ni 2.59 -0.14 -6.48; Ni -2.82 -0.07 6.40; Ni -2.80 -5.01 -4.03; Ni -2.80 -0.16 -6.45; Ni -5.60 -3.87 -1.86; Si 1.23 5.27 -4.67; Si 1.24 5.34 4.63; Si 3.94 1.70 5.75; Si -1.44 5.25 -4.69; Si 3.94 1.66 -5.84; Si -1.49 5.34 4.65; Si 1.21 -4.30 5.76; Si -4.11 -5.62 -2.22; Si -4.17 1.70 5.77; Si 1.22 -1.83 7.00; Si -1.49 -4.32 5.75; Si -4.09 -5.76 2.04; Si -4.15 1.64 -5.86; Si -1.48 -1.86 7.02; Si 1.25 -4.39 -5.87; Si -1.46 -4.37 -5.84; Si 1.25 -1.93 -7.11; Si -1.45 -1.94 -7.12; Ni 5.32 4.63 -2.86; Ni 5.26 4.75 2.78; Ni -0.14 2.36 7.52; Ni -0.05 2.28 -7.62; Ni -5.49 -2.48 5.24; Si 6.73 4.19 1.03; Si 6.60 2.93 3.43; Si -6.91 -4.05 0.03; Si 6.63 2.84 -3.52; Si 3.95 5.25 -4.62; Si 3.94 5.33 4.59; Ni -5.49 -2.53 -5.36; Si 3.93 -1.85 7.03; Si 1.23 4.17 7.03; Si -4.14 -4.32 5.74; Si -1.47 4.19 7.01; Si 1.26 4.12 -7.12; Si -1.44 4.10 -7.11; Si 1.23 0.60 8.22; Si -1.48 0.56 8.18; Si -1.42 0.47 -8.22; Si 3.95 -1.90 -7.12; Si -4.14 -4.36 -5.83; Si -4.17 -1.87 7.04; Si 1.26 0.48 -8.29; Si -4.17 -1.91 -7.13; Ni 2.56 -3.67 7.51; Ni -0.09 5.89 -6.48; Ni -0.11 5.98 6.42; Ni -2.82 -3.70 7.52; Ni -0.12 -1.20 8.79; Ni 2.64 -3.75 -7.62; Ni -2.82 -3.74 -7.63; Ni -0.09 -1.29 -8.92; Si 3.91 4.16 7.05; Si -6.83 -5.59 2.18; Si 3.91 4.12 -7.14; Si 3.89 0.58 8.25; Si 3.91 0.51 -8.29; Si -4.16 0.54 8.19; Si -6.93 -5.65 -2.21; Si -4.16 0.48 -8.24; Ni 5.26 2.32 7.53; Ni 5.26 2.28 -7.64; Si 6.62 5.23 -4.66; Si 6.59 5.35 4.60; Si 1.21 -3.02 9.29; Si -1.49 3.00 9.30; Si -1.45 -3.06 9.31; Si 1.21 -5.46 8.18; Si -6.85 -4.28 5.75; Si 1.19 2.99 9.39; Si -1.44 2.92 -9.38; Si -1.47 -5.47 8.19; Si 1.26 -3.11 -9.39; Si 1.23 2.91 -9.47; Si -6.82 -4.37 -5.86; Si 1.27 -5.55 -8.22; Si -1.47 -5.54 -8.24; Si -1.48 -3.13 -9.52; Ni 5.27 5.86 -6.45; Ni 5.25 5.96 6.39; Ni -2.74 1.12 -9.90; Ni 2.56 4.81 8.84; Ni 2.54 1.21 10.02; Ni -2.81 4.83 8.79; Ni -2.81 1.17 9.99; Ni 2.54 4.77 -8.98; Ni -2.79 4.74 -8.92; Ni -5.51 -1.22 8.83; Ni 2.58 1.11 -10.10; Si 6.59 4.17 7.03; Si 6.62 4.09 -7.13; Si 3.93 2.95 9.40; Si 3.89 -3.03 9.39; Si 3.89 2.93 -9.43; Ni -5.54 -1.26 -8.97; Si 3.92 -3.11 -9.47; Si -4.15 -3.07 9.39; Si -4.19 -5.44 8.25; Si -4.18 -3.09 -9.42; Si 1.14 -0.48 10.70; Si -1.37 -0.59 10.67; Si -4.17 -5.52 -8.29; Si -1.47 -0.65 -10.69; Si 1.18 -0.65 -10.76; Ni -0.04 -4.91 -9.90; Ni -0.12 -4.85 9.99; Si 3.94 -0.52 10.69; Si -4.20 -0.62 10.64; Si 3.95 -0.68 -10.81; Ni 2.48 -2.35 11.02; Ni -2.71 -2.36 11.01; Ni -0.22 3.67 11.02; Si -4.21 -0.48 -10.83; Ni -2.92 -2.36 -11.13; Ni -0.17 3.53 -11.20; Ni 2.52 -2.49 -11.20; Si -1.27 1.70 11.60; Si 6.63 2.96 9.31; Si 6.60 2.89 -9.52; Si -6.84 -5.42 8.22; Si 1.08 1.63 -11.85; Si -6.81 -5.54 -8.28; Si -1.73 1.72 -11.83; Si 1.25 5.50 10.69; Si -1.51 5.37 -10.76; Si 1.25 5.35 -10.81; Si -1.55 5.54 10.70; Ni -5.54 -4.81 10.02; Si 1.42 -4.33 11.60; Ni -5.49 -4.91 -10.10; Si 3.88 5.40 10.64; Si 2.65 1.96 12.13; Si -4.31 1.67 11.71; Ni -4.19 1.69 -11.76; Si -1.62 -4.35 11.71; Ni -1.50 -4.33 -11.76; Si 0.96 -4.30 -11.83; Si 4.20 1.62 -11.82; Ni -0.26 -0.04 -12.71; Si 3.87 5.54 -10.83; Ni 5.37 3.66 11.01; Ni 5.16 3.66 -11.13; Si 1.07 -2.01 12.79; Si -1.39 -2.19 -12.84; Si -3.88 -4.40 -11.82; Si 1.26 3.95 12.72; Si 3.96 -2.07 12.72; Si -1.62 4.02 12.79; Si -4.18 -2.06 12.74; Si 6.61 5.37 -10.70; Si 6.70 5.43 10.67; Ni 5.28 -0.15 12.71; Si -5.43 -4.06 12.13; Si 3.90 3.96 12.74; Ni 2.58 5.87 12.71; Si -7.00 -4.39 -11.85; Si 6.68 3.83 -12.84; Ni 7.82 5.98 -12.71"}, "run_times": ["relaxations with the learned potential PET-MAD, which propose the guest's sites, 3 runs (96 to 252 atoms): 69 to 1,030 s each on 16 vCPUs (AMD EPYC).", "r²SCAN relaxation, 2 runs (96 atoms): 52 to 101 s each on 8 vCPUs (AMD EPYC).", "r²SCAN single point, with a search for lower electronic states, in the DFT code, 2 runs (96 atoms): 416 to 507 s each on 8 vCPUs (AMD EPYC, Intel Xeon).", "PBEsol stresses of the perfect crystal, for its lattice, in the DFT code (3 atoms): 6 s on 16 vCPUs (AMD EPYC).", "PBEsol single point, with a search for lower electronic states, in the DFT code, 2 runs (96 atoms): 155 to 437 s each on 8 vCPUs (AMD EPYC, Intel Xeon).", "RPBE stresses of the perfect crystal, for its lattice, in the DFT code (3 atoms): 6 s on 16 vCPUs (AMD EPYC).", "RPBE single point, with a search for lower electronic states, in the DFT code, 2 runs (96 atoms): 210 to 471 s each on 8 vCPUs (AMD EPYC, Intel Xeon).", "r²SCAN relaxation, 2 runs (252 atoms): 16 to 18 s each on one H200.", "r²SCAN relaxation, 11 runs (252 atoms): 196 to 601 s each on 16 vCPUs (AMD EPYC, Intel Xeon).", "r²SCAN single point, with a search for lower electronic states, in the DFT code, 2 runs (252 atoms): 54 to 87 s each on one H200.", "r²SCAN single point, with a search for lower electronic states, in the DFT code, 7 runs (252 atoms): 670 to 1,556 s each on 32 vCPUs (AMD EPYC, Intel Xeon).", "PBEsol single point, with a search for lower electronic states, in the DFT code (252 atoms): 495 s on 16 vCPUs (AMD EPYC).", "PBEsol single point, with a search for lower electronic states, in the DFT code, 2 runs (252 atoms): 28 to 39 s each on one H200.", "RPBE single point, with a search for lower electronic states, in the DFT code (252 atoms): 723 s on 16 vCPUs (Intel Xeon).", "RPBE single point, with a search for lower electronic states, in the DFT code, 3 runs (252 atoms): 31 to 53 s each on one H100.", "r²SCAN relaxation, 2 runs (252 atoms): 14 to 20 s each on one H100.", "r²SCAN single point, with a search for lower electronic states, in the DFT code, 2 runs (252 atoms): 103 to 108 s each on one H100.", "PBEsol single point, with a search for lower electronic states, in the DFT code, 2 runs (252 atoms): 38 to 45 s each on one H100.", "RPBE single point, with a search for lower electronic states, in the DFT code (252 atoms): 37 s on one H200."]}